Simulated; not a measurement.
{"formula": "CsUNpO6", "space_group": "Imma", "property": "magnetic ground state among collinear orders", "method": {"name": "r²SCAN", "program": "dft", "known_error": "On compounds of Ce, Yb and the actinides in our tests, it told rightly whether a magnet has a net moment or is an antiferromagnet in 29 of 41, and gave moments to 30 of 43 that have no magnetic order."}, "notes": ["The moments are spins alone, and a site's is that within a sphere whose radius is about 0.4 of its atom's shortest bond.", "The values with spin–orbit coupling rest on a further run, with no atom moved and the spins started along c. All the others leave it out. A small change in an actinide's spin doesn't show that the coupling matters little.", "A partly filled 5f shell has several states in r²SCAN, and a calculation can end in one that is up to 0.1 eV per atom above the lowest, with another gap and another ranking of the magnetic orders.", "The moments on neptunium are the spins alone, without the orbital moment, which opposes the spin and is usually as large or larger. The real moments on neptunium, and their order, may be quite different, or they may vanish.", "r²SCAN puts the filled 5f levels of neptunium too high and the empty ones too low, so the real gap may be much wider than r²SCAN's, as it was by 1.5 to 2 eV in our tests of three dioxides.", "The ground state's two gaps alone don't show whether spin–orbit coupling has inverted the bands.", "With spin–orbit coupling a gap in r²SCAN is usually too narrow, unless the bands are inverted, so it needn't be nearer the real one than the gap without."], "caution": "Some of these results are doubtful; see the notes after them.", "structure": {"cell": {"a": 7.785, "b": 7.949, "c": 11.241}, "sites": [["Cs", "4e", 0, 0.25, 0.6204], ["U", "4a", 0, 0, 0], ["Np", "4c", 0.25, 0.25, 0.25], ["O", "4e", 0, 0.25, 0.3181], ["O", "4e", 0, 0.25, 0.9359], ["O", "16j", 0.1885, 0.0578, 0.122]], "relaxed_in": "r²SCAN", "starting_structure": "a calculated one from the Alexandria database"}, "values": {"magnetic_order": "antiferromagnetic", "kind_of_order_is_decided_in_this_method": true, "net_moment_μB_per_formula_unit": 0.0, "site_moments_μB": {"Np": [1.78, -1.78]}, "with_spin_orbit": {"sizes_of_spin_moments_μB": {"Np": 1.65}}, "without_it_on_the_same_k_points": {"sizes_of_spin_moments_μB": {"Np": 1.78}}, "list_of_orders": [{"order": "spins opposed in all of the Np–Np pairs at 3.89 Å and half at 6.88 Å", "energy_meV_per_magnetic_atom": -3.2}, {"order": "the ground state's order (spins opposed in all of the Np–Np pairs at 3.89 Å and all at 6.88 Å)", "energy_meV_per_magnetic_atom": -3.2}, {"order": "spins opposed in all of the Np–Np pairs at 3.89 Å and none at 6.88 Å", "energy_meV_per_magnetic_atom": -3.2}, {"order": "spins opposed in half of the Np–Np pairs at 3.89 Å and half at 6.88 Å", "energy_meV_per_magnetic_atom": -1.1}, {"order": "parallel spins", "energy_meV_per_magnetic_atom": 0}]}, "ground_state": {"method": "r²SCAN", "program": "dft", "energy_above_hull_meV_per_atom": 22}, "notes_on_the_results": {"notes": ["By their coarse meshes of k-points, the list's energies can be several meV off.", "Spins are opposed in all of the Np–Np pairs at 3.89 Å. The spins form alternating (101) layers, 3.2 Å apart.", "This is the lowest state found from eight collinear starts. The list's distances and energies, per Np, are from rougher runs with fewer k-points, on the structure relaxed from parallel spins. With the full k-points, and relaxed only where that promised a gain, this state lies 3.2 meV per Np below parallel spins. Relaxing this order promised next to no gain, so its structure is the one to which the parallel start relaxed. The list leaves out further states, from +0.7 up.", "A run with spin–orbit coupling can settle in several states, so it was started both afresh and from the saved density of a run without the coupling. The start from the density gives the values with the coupling, since it ended 84 meV per Np atom below the fresh start, which had a gap of 0.12 eV. These starts can't rule out a still lower state. Each run that read the density was on the DFT code, and its time includes a repeat of the run that saved it."]}}